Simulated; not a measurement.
{"formula": "BaVMo2O8", "space_group": "P-3m1", "property": "electric field gradients and quadrupole couplings", "method": {"name": "r²SCAN+U (U = 1 eV on V and 2.7 eV on Mo)", "program": "dft", "known_error": "In our tests on 74 crystals, none a known magnet or with a U, 83 quadrupole couplings lay typically 10% from the measured ones, but small ones can be far off, and in four salts with nearly degenerate d orbitals Fe's Mössbauer splittings were mostly 1.6 to 3 times too large."}, "notes": ["The gradients are for atoms at rest. Vzz is the tensor's principal value of largest size. A coupling is the size of eQVzz/h, for the isotope's tabulated quadrupole moment Q (Stone, IAEA, INDC(NDS)-0833, 2021). A site's number counts its element's sites in the structure's order.", "The gradients are those of the magnetic state, whose order, uneven filling of the orbitals or slight distortion can give a site a gradient or an asymmetry that the structure's symmetry forbids. Where it makes a site's atoms differ, the largest is given. An NQR line leaves out the hyperfine field of that order, which would split it.", "The remaining notes are on the crystal's structure and ground state.", "In our tests on oxides, the gap in r²SCAN with a U missed measured ones by 0.5 eV on average, and was about as often too wide as too narrow.", "r²SCAN+U can choose the wrong magnetic order, or give one to a crystal that really has none."], "caution": "The crystal's structure or ground state is in some doubt; see the notes after the results.", "structure": {"cell": {"a": 5.741, "c": 7.104}, "sites": [["Ba", "1a", 0, 0, 0], ["V", "1b", 0, 0, 0.5], ["Mo", "2d", "1/3", "2/3", 0.2471], ["O", "2d", "1/3", "2/3", 0], ["O", "6i", 0.1626, 0.8374, 0.3218]], "relaxed_in": "r²SCAN+U (U = 1 eV on V and 2.7 eV on Mo)", "starting_structure": "a calculated one from the Alexandria database"}, "values": {"sites": {"Ba": {"Vzz_1e21_V_per_m2": -19.2, "asymmetry": 0.0, "isotope": "137Ba", "quadrupole_coupling_size_MHz": 110, "highest_NQR_line_MHz": 54.8}, "V": {"Vzz_1e21_V_per_m2": -0.6, "asymmetry": 0.0, "Vzz_axis": "along c", "isotope": "51V", "quadrupole_coupling_size_MHz": 0.753, "highest_NQR_line_MHz": 0.161}, "Mo": {"Vzz_1e21_V_per_m2": 5.26, "asymmetry": 0.0, "isotope": "95Mo", "quadrupole_coupling_size_MHz": 2.8, "highest_NQR_line_MHz": 0.839}, "O1": {"Vzz_1e21_V_per_m2": 0.95, "asymmetry": 0.0, "isotope": "17O", "quadrupole_coupling_size_MHz": 0.586, "highest_NQR_line_MHz": 0.176}, "O2": {"Vzz_1e21_V_per_m2": 2.67, "asymmetry": 0.17, "isotope": "17O", "quadrupole_coupling_size_MHz": 1.65, "highest_NQR_line_MHz": 0.493}}}, "ground_state": {"method": "r²SCAN+U", "program": "dft", "energy_above_hull_meV_per_atom": 93, "magnetic_order": "ferromagnetic", "kind_of_order_is_decided_in_this_method": false}, "notes_on_the_results": {"notes": ["By Löwdin's projections, V's d orbitals hold 3.44 electrons, and dxy + dx²−y² − (dxz + dyz)/2 − dz² is +0.03, with z along the axis of Vzz. These counts move charge from anions to cations, so they compare only between sites with like neighbours, and to about 0.03 electron. A positive imbalance makes Vzz more positive, but uneven p orbitals, which aren't counted, often outweigh it.", "The remaining notes are on the crystal's structure and ground state.", "The magnetic order is undecided, since the lowest states are too close to rank with confidence.", "The gap depends on the order: in r²SCAN+U and on the same k-points, another state, with opposed spins and no net moment, has a gap that is 0.12 eV wider."]}, "run_times": {"this_property": ["r²SCAN+U single point with electric field gradients (12 atoms, 288 k-points, spin-polarised): 15 s on 16 vCPUs (AMD EPYC).", "r²SCAN+U single point (12 atoms, 288 k-points, spin-polarised): 15 s on 16 vCPUs (AMD EPYC).", "Together these used 8.0 vCPU-minutes."]}}